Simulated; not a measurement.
{"title": "Selective deposition: H₂ [hydrogen] on what MoO₂Cl₂ [dichlorodioxomolybdenum] leaves on Si(100)-(2×1), with one H on each dimer atom", "notation": "A star marks what is bound to the surface. μ-O is an oxo ligand that also binds the face. Where an atom is called the face's, it may be the fragment's.", "series": [{"series": "Selective deposition: H₂ [hydrogen] on what MoO₂Cl₂ [dichlorodioxomolybdenum] leaves on each surface", "what_changes": "the surface"}, {"series": "Selective deposition: H₂ [hydrogen] on what each precursor leaves on Si(100)-(2×1), with one H on each dimer atom", "what_changes": "the precursor"}, {"series": "Selective deposition: each co-reactant on what MoO₂Cl₂ [dichlorodioxomolybdenum] leaves on Si(100)-(2×1), with one H on each dimer atom", "what_changes": "the co-reactant"}], "method": {"slab": "The slab was cut from the bulk crystal, with 7 atomic layers and an H-capped back. The lowest 2 layers and their H are held. It carries the product of the fastest first reaction that was found, Si–H* + MoO₂Cl₂ → Si–MoO₂Cl* + HCl, with one of its O inserted into a bond of the face. For this record DFT relaxed all but the 32 held atoms of the slab's 83 (MoSi₅₆H₂₃O₂Cl), in a periodic cell of 10.87 by 10.87 Å at 90° (1.18 nm²) that is 27.5 Å high.", "dft": "Plane-wave PAW DFT, with a cutoff of 540 eV (around which the plane waves fade out), a 2×2 mesh of k-points shifted from Γ by 0.5 and 0.5 of a step, Gaussian smearing of 0.01 eV and a dipole correction. Each gas is one molecule in a box, at the same cutoff. Structures were converged on r²SCAN+rVV10's own forces, to 0.03 eV/Å unless a doubt says otherwise, by our optimiser, in which a learned potential only chooses the next point. Each energy is then a single point with a search for lower electronic states, magnetic ones included. The values in HSE06-D3(BJ), optB88-vdW and rev-vdW-DF2 are such single points on r²SCAN+rVV10's structures, and not those methods' own minima or saddles. ωB97M-V was run only where r²SCAN+rVV10 gives the slab a gap of over 1.2 eV in all the states concerned.", "search_for_poses": "The bound state is the lowest unreacted one that the searches for reactions met, so only places near the reacting sites were tried.", "search_for_reactions": "The sorts of reaction were chosen by rule, from the molecule's groups and the face's sites. Each was searched with the potential PET-MAD (PET-MAD-S 1.6, learned from r²SCAN without spin), with D3(BJ) added, from many docked starts at a few sites of each kind, by climbing from half-made bonds and by driving them. A second search with a learned potential proposed further paths. DFT followed the likeliest paths of the likeliest sorts, going by their tops and by how firmly their products are held. A product is its own path's, and a lower one may lie at another site. A saddle has a negative curvature in DFT, and was followed down on both sides. No barrier was searched for between the gas, the bound state and a path's own start. A lower path, or another reaction altogether, may exist.", "warnings": "The optimiser's points go through the program's interface for dynamics, which can warn of a trajectory's energy whenever the search jumps to an unrelated structure. A real change of electronic state at a given structure shows against its single point, and is then listed as a doubt.", "states": "All of these are r²SCAN+rVV10's, unless a key names another method. An atom's number is its place in the cell, and a bonded neighbour is any atom within about 1.3 times the sum of the covalent radii, which at a saddle can be a mere contact. Energies count from the surface before the step, with any arriving gas far away. An imaginary wavenumber is from DFT's curvature along a direction that the optimiser's model gave, so its size is a lower limit. Bader's charges are left out where their basins were doubtful, and on a slab with covalent bonds between like atoms, where their signs can mislead. Löwdin's are on another scale, and are too positive by the electrons that their orbitals miss, as their mean shows. Atoms' moments are Hirshfeld's. A slab's gap and edges are those of the whole thin slab at its k-points, surface states and underside included, so they aren't the material's own. Those points omit Γ, so they can overstate even the slab's gap, and serve only to compare states. Where a molecule has no bound empty level, its LUMO is a state of its box. The dipole is the whole cell's, and is positive where its positive end is on top. Lists of vibrations hold the other atoms still, and so can give a smaller imaginary one. Positions are those of the molecule and the atoms that hold it, with the vacuum along +z."}, "known_errors": ["This method's transition states missed our check against measurements: r²SCAN+rVV10 put 18 of 19, mostly of small molecules on silicon and metals, lower against the gas than experiments do, and was off by 0.38 eV on average (76% of their mean size, or 3.7 decades in a rate at 250 °C), and rev-vdW-DF2 by 0.30 eV (59%). A second check judged r²SCAN+rVV10's mean errors by pass marks that we fixed beforehand. Its measurements are mostly of small molecules, and its desorptions mostly of weakly bound ones, near 200 K. The 55 free-energy barriers to desorption from metals were 22% off, mostly too high, which passes, but is no better than guessing one value for all (rev-vdW-DF2 was 30% off, mostly too low, and misses). Without Au and Ag r²SCAN+rVV10's error is 32%, which would miss. The 31 on bare oxides and graphite were 18% off, which passes (rev-vdW-DF2 was 29% off, and misses). The 20 prefactors of desorption were 1.5 decades off, mostly too high, which only just passes, but is no better than guessing one value for all. The 16 free-energy barriers to a first reaction on metals were 26% off, mostly too low, which misses (rev-vdW-DF2 was 26% off, mostly too low, and misses). The 14 free-energy barriers to a layer's decomposition on metals were 51% off, mostly too high, which misses, and is no better than guessing one value for all (rev-vdW-DF2 was 50% off, and misses). The worst was four times too high, in a perfect layer that left its fragments no free site, and 3 more layers gave no value. The 10 chances that a precursor reacts at a collision were 4.2 decades off, too high in 8, which misses, and is no better than guessing one value for all (rev-vdW-DF2 was 4.0 decades off, too high in 8, and misses). About half of those references are our estimates from the dose that saturates a face, whereas the calculation is for its best site. The 12 chances that H₂ or CH₄ reacts at a collision with a metal were 1.6 decades off, too high in 12, which passes (rev-vdW-DF2 was 1.0 decades off, too high in 10, and passes). The 43 full layers' densities were 27% off, which misses. On metals the outcome was right for 42 of 43 molecules that react on heating, and 18 of 27 that leave whole, which misses. Another 5 of its slowest cases hadn't ended. No rate was checked for a precursor of Mo, Ru or Hf, on a native oxide, or for any precursor on a layer.", "In r²SCAN+rVV10, 39 bound states moved by 0.02 eV on average (1% of the binding), and by 0.2 eV at most. The tops of 34 fastest reactions moved by 0.11 eV (11% of the barrier): four were lower by 0.1 to 0.5 eV, and three were higher, the worst by 0.8 and 1.2 eV. Once a slower reaction's top fell by 0.5 eV, which made it the fastest. Both searches share their potentials and their rules for sites, so they can miss the same path.", "Outside the rates, energies are electronic ones, extrapolated to no smearing, with no zero-point, thermal or entropy terms and no spin–orbit coupling. They hold for this slab and coverage, and the slab's size wasn't varied for this case.", "The face is one ideal slab, without steps, defects or impurities other than any that its description names, and it carries one such molecule in each cell.", "These are calculated steps on ideal slabs, and no forecast of whether or where a film grows, even where the methods agree. A rule that we built on such steps called 22 of 50 published cases of selective deposition rightly (44%), where always saying “no selectivity” gets 25.", "Our H-terminated Si(100) is taken to keep all its H, but a dimer's loss of H₂ costs only 2.2 eV on average in r²SCAN+rVV10. So a hot face has some bare dimers, whose reactions are left out, and can outweigh those that are given."], "doubts": ["This is the flat monohydride, whereas a wafer that was last cleaned in HF is rougher and richer in H.", "Some of these results are doubtful; see the notes after them."], "binding": {"value": {"quantity": "adsorption energy, which is negative where it binds. With its sign turned it's the barrier to desorption, if none lies in the way of adsorption", "eV": {"r²SCAN+rVV10": -0.22, "HSE06-D3(BJ)": -0.28, "optB88-vdW": -0.16, "rev-vdW-DF2": -0.17}, "agreement": "The slab's 4 methods with dispersion agree on the sign, and span 0.12 eV, or 55% of r²SCAN+rVV10's value."}, "held_by": "2 bonds between its H and the face's Mo", "shortest_distances_Å": {"its H to the face's Mo": 1.82}, "its_most_stretched_bond": "H–H, by 19%", "states": {"the surface alone": {"bonded_neighbours_Å": {"Mo80": "O82 1.66, O81 2.14, Cl83 2.28, Si50 2.46"}, "loewdin_charges_e": {"Mo80": 1.01, "mean of all atoms": 0.04}, "gap_eV": {"r²SCAN+rVV10": 1.04, "HSE06-D3(BJ)": 1.73}, "band_edges_from_the_vacuum_eV": {"r²SCAN+rVV10": {"highest_filled": -5.09, "lowest_empty": -4.06}, "HSE06-D3(BJ)": {"highest_filled": -5.64, "lowest_empty": -3.91}}, "dipole_e_Å": -0.35}, "the free molecule": {"bonded_neighbours_Å": {"H84": "H85 0.74", "H85": "H84 0.74"}, "loewdin_charges_e": {"H84": 0.04, "H85": 0.04, "mean of all atoms": 0.04}, "homo_lumo_gap_eV": {"r²SCAN+rVV10": 10.91, "HSE06-D3(BJ)": 11.49}}, "the bound molecule": {"bonded_neighbours_Å": {"Mo80": "O82 1.65, O81 2.24, H85 1.82, H84 1.83, Cl83 2.38, Si50 2.54", "H84": "H85 0.88, Mo80 1.83", "H85": "H84 0.88, Mo80 1.82"}, "loewdin_charges_e": {"Mo80": 1.0, "H84": 0.02, "H85": 0.07, "mean of all atoms": 0.04}, "gap_eV": {"r²SCAN+rVV10": 1.51, "HSE06-D3(BJ)": 2.22}, "dipole_e_Å": -0.3}}, "vibrations": {"method": "r²SCAN+rVV10, harmonic, with imaginary wavenumbers written as negative", "moving_atoms": "H2", "zero_point_energy_less_the_reactants_eV": 0.16, "wavenumbers_per_cm": [2588, 1670, 934, 877, 476, 391]}, "positions_Å": "Si50 6.06 7.75 14.94; Mo80 4.37 7.44 16.80; O81 3.59 6.23 15.08; O82 5.08 6.46 17.93; Cl83 4.81 9.75 17.17; H84 2.57 7.41 17.16; H85 2.88 8.10 17.61"}, "reactions": [{"sort": "transfer of its hydrogen to the fragment's O", "equation": "MoOCl(μ-O)* + H₂ → MoHCl(OH)(μ-O)*", "reacting_bonds": {"where_the_path's_search_began": "at the grafted Mo, with the molecule's hydrogen going straight to the O", "bonds_to_form": ["H85–O82", "Mo80–H84"], "bonds_to_break": ["H84–H85"]}, "outcome": "Two saddles were found on the path.", "doubts": ["Some of these results are doubtful; see the notes after them."], "values": [{"quantity": "barrier, from the bound molecule to the highest saddle", "eV": {"r²SCAN+rVV10": 1.11, "HSE06-D3(BJ)": 1.09, "optB88-vdW": 1.23, "rev-vdW-DF2": 1.18}, "agreement": "The slab's 4 methods with dispersion span 0.14 eV, or 13% of r²SCAN+rVV10's value."}, {"quantity": "energy of the highest saddle, from the reactants apart", "eV": {"r²SCAN+rVV10": 0.89, "HSE06-D3(BJ)": 0.82, "optB88-vdW": 1.07, "rev-vdW-DF2": 1.0}, "agreement": "The slab's 4 methods with dispersion agree on the sign, and span 0.25 eV, or 28% of r²SCAN+rVV10's value."}, {"quantity": "largest rise to a saddle on the path itself, between the two states that give it in r²SCAN+rVV10", "definition": "The energy of saddle 2 less that of intermediate 1. It's the path's largest rise from a minimum to a later saddle.", "eV": {"r²SCAN+rVV10": 1.77, "HSE06-D3(BJ)": 1.6, "optB88-vdW": 1.88, "rev-vdW-DF2": 1.82}, "agreement": "The slab's 4 methods with dispersion span 0.28 eV, or 16% of r²SCAN+rVV10's value."}, {"quantity": "reaction energy with all the products on the surface, from the reactants apart", "eV": {"r²SCAN+rVV10": -0.31, "HSE06-D3(BJ)": -0.37, "optB88-vdW": 0.07, "rev-vdW-DF2": 0.09}, "agreement": "The slab's 4 methods with dispersion disagree on the sign, and span 0.46 eV, or 148% of r²SCAN+rVV10's value."}], "states": [{"state": "the path's start", "is": "a minimum", "energy_eV": 0.0, "lengths_Å": {"H85–O82": 3.16, "Mo80–H84": 2.91, "H84–H85": 0.75}}, {"state": "saddle 1", "is": "a saddle", "energy_eV": 0.21, "lengths_Å": {"H85–O82": 2.6, "Mo80–H84": 2.93, "H84–H85": 0.75}, "angles_deg": {"H84–H85–O82": 105, "H85–H84–Mo80": 44}, "imaginary_wavenumber_per_cm": 155, "bonded_neighbours_Å": {"Mo80": "O82 1.66, O81 2.22, Cl83 2.28, Si50 2.47", "O82": "Mo80 1.66", "H84": "H85 0.75", "H85": "H84 0.75"}, "loewdin_charges_e": {"Mo80": 1.03, "O82": -0.39, "H84": 0.03, "H85": 0.01, "mean of all atoms": 0.04}, "gap_eV": {"r²SCAN+rVV10": 1.05, "HSE06-D3(BJ)": 1.73}, "dipole_e_Å": -0.31}, {"state": "intermediate 1", "is": "a minimum", "energy_eV": -0.88, "lengths_Å": {"H85–O82": 2.56, "Mo80–H84": 1.69, "H84–H85": 1.67}, "bonded_neighbours_Å": {"Mo80": "O82 1.66, H85 1.68, H84 1.69, Cl83 2.28, Si50 2.50", "O82": "Mo80 1.66", "H84": "Mo80 1.69", "H85": "Mo80 1.68"}, "loewdin_charges_e": {"Mo80": 1.02, "O82": -0.36, "H84": -0.08, "H85": -0.09, "mean of all atoms": 0.04}, "gap_eV": {"r²SCAN+rVV10": 1.36, "HSE06-D3(BJ)": 2.0}, "dipole_e_Å": -0.16, "other_bonds_since_the_reactants": "Mo80–H85 formed, and Mo80–O81 parted"}, {"state": "saddle 2", "is": "a saddle", "energy_eV": 0.89, "lengths_Å": {"H85–O82": 1.19, "Mo80–H84": 1.8}, "angles_deg": {"H84–H85–O82": 136, "H85–H84–Mo80": 74}, "imaginary_wavenumber_per_cm": 1326, "bonded_neighbours_Å": {"Mo80": "O82 1.76, O81 2.27, H84 1.80, H85 1.85, Cl83 2.31, Si50 2.45", "O82": "H85 1.19, Mo80 1.76", "H84": "Mo80 1.80", "H85": "O82 1.19, Mo80 1.85"}, "loewdin_charges_e": {"Mo80": 0.92, "O82": -0.48, "H84": -0.15, "mean of all atoms": 0.04}, "gap_eV": {"r²SCAN+rVV10": 1.26, "HSE06-D3(BJ)": 2.02}, "dipole_e_Å": -0.21}, {"state": "the path's end", "is": "a minimum", "energy_eV": -0.31, "lengths_Å": {"H85–O82": 0.97, "Mo80–H84": 1.71, "H84–H85": 3.45}, "bonded_neighbours_Å": {"Mo80": "H84 1.71, O82 1.87, O81 2.43, Cl83 2.30, Si50 2.46", "O82": "H85 0.97, Mo80 1.87", "H84": "Mo80 1.71", "H85": "O82 0.97"}, "loewdin_charges_e": {"Mo80": 1.01, "O82": -0.64, "H84": -0.19, "H85": 0.43, "mean of all atoms": 0.04}, "moments_muB": {"cell": 2.0, "Mo80": 1.6}, "gap_eV": {"r²SCAN+rVV10": 1.52, "HSE06-D3(BJ)": 2.16}, "dipole_e_Å": -0.16}], "vibrations_at_its_top": {"method": "r²SCAN+rVV10, harmonic, with imaginary wavenumbers written as negative", "moving_atoms": "H2MoO", "zero_point_energy_less_the_reactants_eV": 0.09, "wavenumbers_per_cm": [2022, 1695, 1115, 905, 729, 471, 239, 205, 155, 133, 87, -1334]}, "positions_Å": {"saddle 2": "Si50 6.06 7.77 14.95; Mo80 4.38 7.55 16.73; O81 3.55 6.20 15.11; O82 4.45 9.12 17.52; Cl83 5.02 5.56 17.71; H84 3.24 8.58 15.79; H85 3.70 9.27 16.61", "the path's end": "Si50 6.07 7.76 14.91; Mo80 4.38 7.79 16.69; O81 3.54 6.18 15.08; O82 4.83 9.31 17.68; Cl83 4.78 5.86 17.88; H84 3.00 8.40 15.88; H85 5.69 9.73 17.58"}, "notes_on_the_results": {"doubts": ["Its path passes through a reacted state 0.6 eV below its product in r²SCAN+rVV10, in which the new bonds aren't yet those of the equation. The reaction may stop there, and that earlier step has no rate of its own here.", "A lower electronic state turned up at the path's end, and was relaxed there. The path itself was followed in a higher one.", "One of the potential's lowest adsorbed complexes reacted as DFT relaxed it, by this step or another, so there may be a way with no barrier.", "The total spin changes between saddle 2 and the path's end. The crossing between the spin states wasn't calculated, and may lie higher or slow the step.", "The single point of the surface before the step has a force of 0.27 eV/Å, where the run that made its structure had 0.03.", "The single point of the path's start has a force of 0.32 eV/Å, where the run that made its structure had 0.02.", "The single point of saddle 1, whose energy is the one used, lies 0.07 eV below the run that made its structure, so the two are probably in different electronic states.", "The single point of saddle 2, whose energy is the one used, lies 0.06 eV below the run that made its structure, so the two are probably in different electronic states."]}}, {"sort": "transfer of its hydrogen to the fragment's Cl", "equation": "MoOCl(μ-O)* + H₂ → MoHO(μ-O)* + HCl", "reacting_bonds": {"where_the_path's_search_began": "at the grafted Mo, with the molecule's hydrogen going straight to the Cl", "bonds_to_form": ["H85–Cl83", "Mo80–H84"], "bonds_to_break": ["H84–H85"], "bonds_free_to_break_or_stay": ["Mo80–Cl83"]}, "outcome": "One saddle was found on the path. Another proposed path has a saddle 1.18 eV lower in r²SCAN+rVV10, but was passed over, as its product was poorer or its other stages higher or not found. DFT relaxed another start at this site to a minimum with the by-product still adsorbed, and that gives the products on the surface. No way to it was joined. The by-product was then taken away and the rest relaxed by DFT, with no saddle for its leaving searched for.", "doubts": ["Some of these results are doubtful; see the notes after them."], "values": [{"quantity": "barrier, from the bound molecule to the highest saddle", "eV": {"HSE06-D3(BJ)": 1.36, "optB88-vdW": 1.4, "rev-vdW-DF2": 1.38}}, {"quantity": "energy of the highest saddle, from the reactants apart", "eV": {"HSE06-D3(BJ)": 1.08, "optB88-vdW": 1.24, "rev-vdW-DF2": 1.21}}, {"quantity": "reaction energy with all the products on the surface, from the reactants apart", "eV": {"r²SCAN+rVV10": 0.8, "HSE06-D3(BJ)": 0.71, "optB88-vdW": 0.83, "rev-vdW-DF2": 0.79}, "agreement": "The slab's 4 methods with dispersion agree on the sign, and span 0.12 eV, or 15% of r²SCAN+rVV10's value."}, {"quantity": "reaction energy with the by-product in the gas, from the reactants apart", "eV": {"r²SCAN+rVV10": 1.45, "HSE06-D3(BJ)": 1.34, "optB88-vdW": 1.45, "rev-vdW-DF2": 1.37}, "agreement": "The slab's 4 methods with dispersion agree on the sign, and span 0.11 eV, or 8% of r²SCAN+rVV10's value."}, {"quantity": "desorption energy of the by-product, which includes the surface's relaxation afterwards, with no barrier searched for", "eV": {"r²SCAN+rVV10": 0.65, "HSE06-D3(BJ)": 0.63, "optB88-vdW": 0.61, "rev-vdW-DF2": 0.58}, "agreement": "The slab's 4 methods with dispersion agree on the sign, and span 0.07 eV, or 11% of r²SCAN+rVV10's value."}], "states": [{"state": "the saddle", "is": "a saddle", "lengths_Å": {"H85–Cl83": 1.31, "Mo80–H84": 1.76, "H84–H85": 1.87, "Mo80–Cl83": 2.53}, "angles_deg": {"H84–H85–Cl83": 119, "Mo80–Cl83–H85": 74, "H85–H84–Mo80": 87, "Cl83–Mo80–H84": 78}, "imaginary_wavenumber_per_cm": 706, "bonded_neighbours_Å": {"Mo80": "O82 1.66, O81 2.21, H84 1.76, Si50 2.50, Cl83 2.53", "Cl83": "H85 1.31, Mo80 2.53", "H84": "Mo80 1.76", "H85": "Cl83 1.31"}, "loewdin_charges_e": {"Mo80": 0.91, "Cl83": -0.03, "H84": -0.29, "H85": 0.29, "mean of all atoms": 0.04}, "gap_eV": {"r²SCAN+rVV10": 1.03, "HSE06-D3(BJ)": 1.82}, "dipole_e_Å": 0.05}, {"state": "the products together on the surface", "bonded_neighbours_Å": {"Mo80": "O82 1.65, O81 2.25, H84 1.70, Cl83 2.45, Si50 2.48", "Cl83": "H85 1.32, Mo80 2.45", "H84": "Mo80 1.70", "H85": "Cl83 1.32"}, "loewdin_charges_e": {"Mo80": 0.84, "Cl83": 0.0, "H84": -0.19, "H85": 0.23, "mean of all atoms": 0.04}, "gap_eV": {"r²SCAN+rVV10": 1.06, "HSE06-D3(BJ)": 1.74}, "dipole_e_Å": -0.17}, {"state": "the product without its by-product", "bonded_neighbours_Å": {"Mo80": "O82 1.66, O81 2.12, H84 1.70, Si50 2.39", "H84": "Mo80 1.70"}, "loewdin_charges_e": {"Mo80": 0.82, "H84": -0.19, "mean of all atoms": 0.04}, "gap_eV": {"r²SCAN+rVV10": 0.92, "HSE06-D3(BJ)": 1.62}, "dipole_e_Å": -0.34}], "notes_on_the_results": {"doubts": ["One of the potential's lowest adsorbed complexes reacted as DFT relaxed it, by this step or another, so there may be a way with no barrier.", "The single point of the surface before the step has a force of 0.27 eV/Å, where the run that made its structure had 0.03."]}}], "rates": {"about": "Rates are by transition-state theory, from each named method's energies on r²SCAN+rVV10's structures, with a value for each temperature. The spread is the range of the methods' logarithms. rev-vdW-DF2 and optB88-vdW are close kin, so their agreement shows little. Gases are ideal, with their translation, rigid rotation, symmetry number and spin. Calculated vibrations are r²SCAN+rVV10's harmonic ones, of the whole molecule and of the surface's light atoms that it engages. A small imaginary one counts as real, and any under 50 cm⁻¹ is raised to that. Every site is taken to cover 0.2 nm², to match the calculated one, to ignore its neighbours and to trap each molecule that strikes it while it's empty. Desorption follows from that by detailed balance. “At once” marks a constant over kT/h, about 10¹³ s⁻¹, where this theory fails and no spread is given. A reaction's rate is how fast an unreacted site is converted for good, if that were its only reaction. A product can fall back until its by-product leaves, or until a further step uses it up, which is assumed to take a second. Only the time that a site spends unreacted is counted, unless a reaction's note says otherwise, so a rate can exceed that step's. The rate includes the wait for a molecule, so it can't exceed the collisions, and methods that all reach that limit may still differ on the barrier. Tunnelling, other conformers and a weakly bound molecule's free gliding are left out, so the spread isn't the whole error. These are single steps on an ideal face, and not rates of growth.", "celsius": [150, 250, 350, 450], "gas_pressure_Pa": 10, "log10_collisions_with_a_site_per_second": [5.3, 5.2, 5.2, 5.1], "the_whole_molecule": {"vibrations": "calculated", "entropy_of_adsorption_J_per_mol_K_at_250_C_and_1_bar": -126, "desorption": {"log10_rate_constant_per_second": {"r²SCAN+rVV10": ["at once", "at once", "at once", "at once"], "rev-vdW-DF2": ["at once", "at once", "at once", "at once"], "optB88-vdW": ["at once", "at once", "at once", "at once"], "HSE06-D3(BJ)": ["at once", "at once", "at once", "at once"]}}, "log10_share_of_sites_taken_if_it_did_not_react": {"r²SCAN+rVV10": [-8.8, -9.1, -9.4, -9.5], "rev-vdW-DF2": [-9.3, -9.6, -9.7, -9.9], "optB88-vdW": [-9.5, -9.7, -9.9, -10.0], "HSE06-D3(BJ)": [-8.1, -8.6, -8.9, -9.1], "spread": [1.4, 1.1, 1.0, 0.9]}}, "reactions": [{"equation": "MoOCl(μ-O)* + H₂ → MoHCl(OH)(μ-O)*", "note": "By r²SCAN+rVV10 at 250 °C its product mostly falls back, so its rate rests on the assumed further step, and would be higher if that is quicker.", "vibrations": "calculated", "over_its_transition_state_from_the_bound_molecule": {"log10_prefactor_per_second_at_250_C": 13.2, "arrhenius_activation_energy_eV_at_250_C": {"r²SCAN+rVV10": 1.07, "rev-vdW-DF2": 1.14, "optB88-vdW": 1.18, "HSE06-D3(BJ)": 1.05}, "log10_rate_constant_per_second": {"r²SCAN+rVV10": [0.4, 4.5, 5.7], "rev-vdW-DF2": [-0.4, 2.2, 5.3], "optB88-vdW": [-0.9, 1.8, 3.6, 4.9], "HSE06-D3(BJ)": [0.7, 3.0, 4.7, 5.9]}}, "log10_reverse_rate_constant_per_second": {"r²SCAN+rVV10": [-1.1, 1.5, 3.2, 4.4], "rev-vdW-DF2": [2.4, 4.2, 5.5, 6.4], "optB88-vdW": [1.4, 3.5, 4.9, 5.9], "HSE06-D3(BJ)": [-0.8, 1.7, 3.4, 4.6], "spread": [3.5, 2.7, 2.3, 2.0]}, "log10_rate_of_first_reaching_its_product_per_site_per_second": {"r²SCAN+rVV10": [-8.4, -6.3, -4.9, -3.8], "rev-vdW-DF2": [-7.3, -5.7, -4.6], "optB88-vdW": [-10.5, -8.0, -6.3, -5.1], "HSE06-D3(BJ)": [-7.4, -5.5, -4.2, -3.3]}, "log10_rate_per_site_per_second_if_it_were_the_only_reaction": {"r²SCAN+rVV10": [-8.6, -7.8, -8.1, -8.3], "rev-vdW-DF2": [-12.1, -11.6, -11.3, -11.0], "optB88-vdW": [-11.9, -11.5, -11.2], "HSE06-D3(BJ)": [-7.5, -7.6, -7.9]}}, {"equation": "MoOCl(μ-O)* + H₂ → MoHO(μ-O)* + HCl", "vibrations": "calculated", "over_its_transition_state_from_the_bound_molecule": {"log10_prefactor_per_second_at_250_C": 13.6, "arrhenius_activation_energy_eV_at_250_C": {"r²SCAN+rVV10": 1.37, "rev-vdW-DF2": 1.36, "optB88-vdW": 1.38, "HSE06-D3(BJ)": 1.34}, "log10_rate_constant_per_second": {"rev-vdW-DF2": [-2.6, 0.5, 2.6, 4.1], "optB88-vdW": [2.4], "HSE06-D3(BJ)": [-2.3, 0.7, 4.3]}}, "log10_reverse_rate_constant_per_second": {"rev-vdW-DF2": [8.4, 9.3, 10.0, 10.4], "optB88-vdW": [8.5, 9.4, 10.1, 10.5], "HSE06-D3(BJ)": [9.0, 9.9, 10.4, 10.8]}, "desorption_of_its_by_product": {"log10_prefactor_per_second_at_250_C": 15.4, "arrhenius_activation_energy_eV_at_250_C": {"r²SCAN+rVV10": 0.57, "rev-vdW-DF2": 0.5, "optB88-vdW": 0.53, "HSE06-D3(BJ)": 0.55}, "log10_rate_constant_per_second": {"r²SCAN+rVV10": [8.6, 9.9, 10.8, 11.4], "rev-vdW-DF2": [9.5, 10.6, 11.4, 11.9], "optB88-vdW": [11.1, 11.7], "HSE06-D3(BJ)": [10.2, 11.0, 11.6]}}, "log10_chance_that_a_colliding_molecule_reacts_before_it_leaves": {"r²SCAN+rVV10": [-14.2, -12.2], "optB88-vdW": [-17.8, -14.7, -12.7, -11.2], "HSE06-D3(BJ)": [-16.1, -13.3, -11.4, -10.1]}, "log10_rate_per_site_per_second_if_it_were_the_only_reaction": {"r²SCAN+rVV10": [-9.0, -7.0, -5.6], "optB88-vdW": [-12.5, -9.5, -7.5, -6.0], "HSE06-D3(BJ)": [-10.8, -8.1, -6.2, -4.9]}}]}, "notes_on_the_results": {"doubts": ["The fragment is taken as given. By r²SCAN+rVV10 at 250 °C and 10 Pa it forms at 10^-6.6 s⁻¹ for each site. That first reaction has doubts of its own. A faster one sends the precursor's centre back to the gas, and so leaves no fragment.", "The single point of the surface alone has a force of 0.27 eV/Å, where the run that made its structure had 0.03."]}, "run_times": ["r²SCAN+rVV10 relaxation, with the learned potential PET-MAD choosing the steps, 18 runs (83 to 85 atoms): 62 to 1,282 s each on 16 vCPUs (AMD EPYC, Intel Xeon).", "r²SCAN+rVV10 single point, with a search for lower electronic states, 30 runs (83 to 85 atoms): 123 to 2,253 s each on 16 vCPUs (AMD EPYC, Intel Xeon).", "r²SCAN+rVV10 relaxation of a molecule in the DFT code, with the learned potential PET-MAD choosing the steps, 3 runs (2 atoms): 13 to 36 s each on 8 vCPUs (AMD EPYC, Intel Xeon).", "r²SCAN+rVV10 single point of a molecule in the DFT code, with a search for lower electronic states, 3 runs (2 atoms): 15 to 32 s each on 8 vCPUs (AMD EPYC, Intel Xeon).", "search for the step's paths with the learned potential PET-MAD and D3(BJ), 2 runs (85 atoms): 1,808 to 2,463 s each on 32 vCPUs (AMD EPYC).", "first guesses at the step's saddles with the learned potential PET-MAD and D3(BJ), 2 runs (85 atoms): 225 to 308 s each on 16 vCPUs (AMD EPYC, Intel Xeon).", "searches for saddles and their ends with a learned potential, and not DFT, 6 runs (85 atoms): 21 to 213 s each on one shared H100.", "turning groups about their bonds, with no energies, 2 runs: 3 s each on 4 vCPUs (AMD EPYC).", "checks of the proposed structures with the learned potential PET-MAD and D3(BJ), 2 runs (85 atoms): 138 to 258 s each on 8 vCPUs (Intel Xeon).", "r²SCAN+rVV10 search for saddles and their ends in the DFT code, with the learned potential PET-MAD choosing the steps, 3 runs (85 atoms): 1,102 to 2,911 s each on 32 vCPUs (AMD EPYC, Intel Xeon).", "anneals by molecular dynamics, and relaxations with a learned potential, and not DFT, 3 runs (83 to 85 atoms): 49 to 53 s each on one shared H100.", "rev-vdW-DF2 single point of a molecule in the DFT code, with a search for lower electronic states, 3 runs (2 atoms): 10 to 48 s each on 8 vCPUs (AMD EPYC, Intel Xeon).", "optB88-vdW single point of a molecule in the DFT code, with a search for lower electronic states, 3 runs (2 atoms): 10 to 50 s each on 8 vCPUs (AMD EPYC, Intel Xeon).", "HSE06-D3(BJ) single point of a molecule in the DFT code, with a search for lower electronic states, 3 runs (2 atoms): 9 to 46 s each on 8 vCPUs (AMD EPYC, Intel Xeon).", "rev-vdW-DF2 single point, with a search for lower electronic states, 3 runs (83 to 85 atoms): 100 to 155 s each on 16 vCPUs (AMD EPYC, Intel Xeon).", "optB88-vdW single point, with a search for lower electronic states, 3 runs (83 to 85 atoms): 93 to 303 s each on 16 vCPUs (AMD EPYC, Intel Xeon).", "HSE06-D3(BJ) single point, with a search for lower electronic states, 3 runs (83 to 85 atoms): 288 to 1,813 s each on 16 vCPUs (AMD EPYC).", "rev-vdW-DF2 single points on 4 structures in the DFT code, with a search for lower electronic states, 2 runs (85 atoms): 492 to 493 s each on 16 vCPUs (Intel Xeon).", "optB88-vdW single points on 4 structures in the DFT code, with a search for lower electronic states, 2 runs (85 atoms): 236 to 704 s each on 16 vCPUs (AMD EPYC, Intel Xeon).", "HSE06-D3(BJ) single points on 4 structures in the DFT code, with a search for lower electronic states, 2 runs (85 atoms): 2,682 to 4,082 s each on 16 vCPUs (Intel Xeon).", "r²SCAN+rVV10 search for saddles and their ends in the DFT code, with the learned potential PET-MAD choosing the steps, 2 runs (85 atoms): 1,613 to 3,013 s each on 16 vCPUs (Intel Xeon).", "rev-vdW-DF2 single points on 5 structures in the DFT code, with a search for lower electronic states (85 atoms): 1,564 s on 16 vCPUs (Intel Xeon).", "optB88-vdW single points on 5 structures in the DFT code, with a search for lower electronic states (85 atoms): 783 s on 16 vCPUs (AMD EPYC).", "HSE06-D3(BJ) single points on 5 structures in the DFT code, with a search for lower electronic states (85 atoms): 5,109 s on 16 vCPUs (AMD EPYC).", "r²SCAN+rVV10 force constants by finite differences in the DFT code, 11 runs (83 to 85 atoms): 60 to 1,891 s each on 16 vCPUs (AMD EPYC, Intel Xeon).", "r²SCAN+rVV10 force constants by finite differences in the DFT code, 2 runs (2 atoms): 25 to 51 s each on 8 vCPUs (AMD EPYC)."]}